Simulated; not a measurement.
{"formula": "Sr4NiSb3O12", "space_group": "Im-3m", "property": "plasma frequency and Fermi velocity", "method": {"name": "r²SCAN+U (U = 2.4 eV on Ni)", "program": "The DFT code and BoltzTraP2 26.3.1", "known_error": "In our tests on 28 metals, its plasma frequencies missed the measured ones by 13% in the median and were mostly too high, most of all in the magnets Fe and FeSn, at 1.7 and 2.6 times the measured."}, "notes": ["BoltzTraP2 interpolated the bands from 196 irreducible k-points. The sums over the Fermi surface are at 300 K, without spin–orbit coupling. The plasma frequency is Drude's, unscreened. All electrons are taken to have one mean free path λ, which isn't calculated. Correlations that make electrons heavier are left out.", "These figures depend on the U, and this method can leave a real Mott insulator metallic.", "These are the figures of the magnetic order that is given, and can change much with that order.", "The remaining notes are on the crystal's structure and ground state.", "r²SCAN+U can choose the wrong magnetic order, or give one to a crystal that really has none."], "caution": "The crystal's structure or ground state is in some doubt; see the notes after the results.", "values": {"plasma_frequency_eV": 2.43, "rms_fermi_velocity_1e5_m_per_s": 5.14, "resistivity_times_mean_free_path_1e-16_ohm_m2": 51.3, "spin_polarisation_of_current_percent": 14}, "structure": {"cell": {"a": 8.088}, "sites": [["Sr", "8c", 0.25, 0.25, 0.25], ["Ni", "2a", 0, 0, 0], ["Sb", "6b", 0, 0.5, 0.5], ["O", "12d", 0.25, 0, 0.5], ["O", "12e", 0.2577, 0, 0]], "relaxed_in": "r²SCAN+U (U = 2.4 eV on Ni)", "starting_structure": "a calculated one from the Alexandria database"}, "ground_state": {"method": "r²SCAN+U", "program": "dft", "energy_above_hull_meV_per_atom": 82, "magnetic_order": "ferromagnetic"}, "notes_on_the_results": {"notes": ["The mean plasma frequency is 1.83 eV for the majority spin and 1.59 eV for the minority spin, which add in squares. In these sums the two spins have 0.02 and 0.09 states per eV and atom, with root-mean-square velocities of 8.51 and 3.79 × 10⁵ m/s. With one relaxation time, the current's spin polarisation is 14%, in favour of the majority spin.", "The remaining notes are on the crystal's structure and ground state.", "The lowest calculated mixture of competing phases rests on the fitted energy of Ni, with which that metal's compounds are usually off by 0.1 eV for each of its atoms, and seldom by over 0.3. Alloys and other metal-rich compounds of Ni are left out in r²SCAN+U, and one of them might lower the mixture.", "The ground state's Fermi level lies about 1.8 eV above a gap of about 1.4 eV, with 1 electron between them for every 20 atoms.", "The crystal comes out as a metal with its U, which suits insulators: a U favours moments, and an order of charges or orbitals that would open a gap can be missed."]}, "run_times": {"this_property": ["r²SCAN+U single point with band energies, 5 runs (20 atoms, 7×7×7 k-mesh, spin-polarised): from 22 s (bands at 36 k-points) to 78 s (bands at 320 k-points) on 16 vCPUs (AMD EPYC), summing to 3.5 min.", "BoltzTraP2, band interpolation and Boltzmann transport, 3 runs (20 atoms, 3 bands): from 3 s (36 irreducible k-points) to 4 s (196 irreducible k-points) on 4 vCPUs (AMD EPYC), summing to 11 s.", "Together these used 58 vCPU-minutes."]}}